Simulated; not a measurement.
{"formula": "KTl2MoF6", "space_group": "Fm-3m", "property": "Bader charges", "method": {"name": "r²SCAN+U (U = 2.7 eV on Mo), with Bader's analysis of the density", "program": "our DFT code", "known_error": "In our tests on over 100 crystals, our DFT code's and VASP's mean charges of an element differed by 0.01 e in the median, and by about 0.3 e at most, in perchlorates, where our DFT code's match a calculation with all the electrons."}, "notes": ["A Bader charge is not an oxidation state: in a salt it's usually smaller, and in an alloy it also counts how the atoms share the space.", "Our own script averages the atoms' charges, and gives any maximum of the density on a bond between two like atoms of a non-metal or metalloid to those atoms.", "The values leave out spin–orbit coupling.", "The remaining notes are on the crystal's structure and ground state.", "The gap in r²SCAN+U may be too narrow, but a U on Mo or W can also open a gap in a crystal that is really a metal.", "r²SCAN+U can choose the wrong magnetic order, or give one to a crystal that really has none."], "caution": "The crystal's structure or ground state is in some doubt; see the notes after the results.", "values": {"mean_charges_e": {"K": 0.88, "Tl": 0.89, "Mo": 2.14, "F": -0.8}, "mean_basin_volumes_Å3": {"K": 16.8, "Tl": 31.4, "Mo": 12.2, "F": 15.6}}, "structure": {"cell": {"a": 9.056}, "sites": [["K", "4a", 0, 0, 0], ["Tl", "8c", 0.25, 0.25, 0.25], ["Mo", "4b", 0.5, 0.5, 0.5], ["F", "24e", 0.2731, 0, 0]], "relaxed_in": "r²SCAN+U (U = 2.7 eV on Mo)", "starting_structure": "a measured one from the Crystallography Open Database"}, "ground_state": {"method": "r²SCAN+U", "program": "our DFT code", "energy_above_hull_meV_per_atom": 14, "magnetic_order": "ferromagnetic", "kind_of_order_is_decided_in_this_method": false}, "notes_on_the_results": {"notes": ["The remaining notes are on the crystal's structure and ground state.", "The magnetic order is undecided, since the lowest states are too close to rank with confidence."]}, "run_times": {"this_property": ["Our DFT code, r²SCAN+U single point with Bader charges (10 atoms, 6×6×6 k-mesh, spin-polarised): 32 s on 4 vCPUs (AMD EPYC)."]}}